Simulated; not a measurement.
{"material": "CaPdPb", "space_group": "Pnma (62)", "method": "Plane-wave PAW DFT in our DFT code, on a perfect, fully ordered crystal, which may really be disordered, or stable only at another pressure or temperature. The main method, r²SCAN, relaxed it at 0 K within its space group, and searched its primitive cell for a lower electronic or magnetic state. Its Fermi surface is in r²SCAN, PBEsol, LAK (the meta-GGA of Lebeda, Aschebrock and Kümmel), HSE06 and r²SCAN with spin–orbit coupling, all from that structure and any moments, with no further search. Spin–orbit coupling is left out unless it's named. The interpolated bands were cut into sheets at a row of energies, for a thermal mean at 295 K, and Chambers's formula was summed over the electrons' semiclassical orbits on them, without magnetic breakdown. Except in any section on phonons, the scattering isn't calculated. Every state is assumed to have either the same mean free path λ or the same relaxation time, whose size then cancels from the weak-field Hall coefficient. In r²SCAN, PBEsol, LAK, HSE06 and r²SCAN with spin–orbit coupling the sheets are the program's coarser ones, since the run with the usual ones failed. The Hall tensors for assumed scattering in r²SCAN, PBEsol, LAK, HSE06 and r²SCAN with spin–orbit coupling, at 295 K, and any bands' parts of them, come instead from further runs, in which our own code summed the weak-field limit of Chambers's formula over the sheets' triangles, with no orbits. Those sheets were cut at the usual accuracy, though in r²SCAN, PBEsol, LAK, HSE06 and r²SCAN with spin–orbit coupling without the program's optional refinement.", "definitions": "The Hall tensor R is that of E = (R B) × J, and is negative for electrons. Its mean is a third of its trace. The Hall density is 1/|eR|, from that mean, and counts the carriers only for a single round pocket. ρλ is the resistivity times an equal path, and its mean is that of the mean conductivity. The Hall mobility is the size of the mean R over the mean resistivity, so in an anisotropic metal it mixes directions. It's left out where the anisotropy is extreme, or puts it above the mobility for every choice of axes. The ballistic conductance is per area of the named plane. x lies along a, y in the plane of a and b, and z at right angles to both.", "tests": "Our tests, as shares of a Hall tensor's largest component (or of 0.5e-10 m³/C, if that is more), for assumed scattering: in the main method, finer meshes and sheets moved about 4,000 metals' tensors at 0 K by a median 0.3%, about one in 100 by over 10%, and the worst by 56%. Our own sum over the triangles stands in for the orbits where the usual sheets failed, where ρλ differs over tenfold between directions, or where the tensors at 0 and 295 K lie very far apart. In PBEsol, VASP with BoltzTraP2 repeated 131 cells of up to 8 atoms within a median 2.5% for equal paths and 5% for equal times, though a tenth were over about 20% off, and the worst 73%. The finer settings moved the mean transverse magnetoresistance at 100 T nm by a median 0.3% of itself and up to 20%, where it's over 0.001%. HSE06's k-mesh is twice as coarse as the others', and neither it nor the phonons' meshes were tested.", "lab_check": "Our Hall coefficients missed their lab check, which was fixed beforehand for equal paths. In 15 nonmagnetic compounds at room temperature, two of them silicides and none an aluminide, the main method's differed from the measured ones by a median 59%, with one sign wrong, and 5 of 14 elements' signs were wrong too. For equal times the compounds' differed by 57%, with no sign wrong. With the phonons' own scattering they differed by 39%, with no sign wrong, in the 14 that gave a value. Most of the measurements are of films or were read off figures, and three doubtful ones were left out. Other studies of three of our worst misses, which we looked for only afterwards, differ from those used by up to tenfold and lie nearer to ours, so these figures may overstate our errors up to twofold.", "series": ["Crystals in Pnma with 4 Ca, 4 Pd and 4 X in the primitive cell: Hall coefficients"], "doubts": ["Some of these results are doubtful; see the notes after them."], "with_the_phonons'_scattering": "Its phonons weren't calculated, so its stability is unchecked too.", "Hall_coefficient_at_295_K_for_assumed_scattering_1e-10_m3_C": {"r²SCAN": {"equal_mean_free_paths": {"field along a": 0.18, "field along b": -2.27, "field along c": -4.06, "mean": -2.05}, "equal_relaxation_times": {"field along a": 0.241, "field along b": -4.11, "field along c": -4.35, "mean": -2.74}}, "PBEsol": {"equal_mean_free_paths": {"field along a": 0.24, "field along b": -2.47, "field along c": -3.2, "mean": -1.81}, "equal_relaxation_times": {"field along a": -0.083, "field along b": -4.35, "field along c": -3.93, "mean": -2.79}}, "LAK": {"equal_mean_free_paths": {"field along a": 0.265, "field along b": -2.71, "field along c": -4.27, "mean": -2.24}, "equal_relaxation_times": {"field along a": 0.49, "field along b": -3.93, "field along c": -4.22, "mean": -2.55}}, "HSE06": {"equal_mean_free_paths": {"field along a": 0.221, "field along b": -3.17, "field along c": -4.32, "mean": -2.42}, "equal_relaxation_times": {"field along a": 0.238, "field along b": -3.99, "field along c": -4.54, "mean": -2.76}}, "r²SCAN with spin–orbit coupling": {"equal_mean_free_paths": {"field along a": 4.88, "field along b": -2.79, "field along c": -5.21, "mean": -1.04}, "equal_relaxation_times": {"field along a": 3.73, "field along b": -4.69, "field along c": -5.02, "mean": -1.99}}}, "its_mean_for_equal_paths": {"sign": "All 5 methods with a value have it negative, though they share that assumption.", "range_across_methods_1e-10_m3_C": 1.38, "as_percent_of_their_mean_size": 72.0}, "from_that_mean": {"r²SCAN": {"sign": "as of electrons", "Hall_density_1e22_per_cm3": 3.04, "Hall_density_per_atom": 0.724, "Hall_mobility_for_each_nm_of_path_cm2_V_s": 1.02}, "PBEsol": {"sign": "as of electrons", "Hall_density_1e22_per_cm3": 3.45, "Hall_density_per_atom": 0.821, "Hall_mobility_for_each_nm_of_path_cm2_V_s": 0.936}, "LAK": {"sign": "as of electrons", "Hall_density_1e22_per_cm3": 2.79, "Hall_density_per_atom": 0.664, "Hall_mobility_for_each_nm_of_path_cm2_V_s": 1.1}, "HSE06": {"sign": "as of electrons", "Hall_density_1e22_per_cm3": 2.57, "Hall_density_per_atom": 0.613, "Hall_mobility_for_each_nm_of_path_cm2_V_s": 1.18}, "r²SCAN with spin–orbit coupling": {"sign": "as of electrons", "Hall_density_1e22_per_cm3": 5.99, "Hall_density_per_atom": 1.43, "Hall_mobility_for_each_nm_of_path_cm2_V_s": 0.47}}, "by_band_in_r²SCAN_for_equal_paths": {"about": "The bands near the Fermi level, upwards in energy, but for those with next to no part. Two that a screw axis sticks together on a face of the zone count as one.", "bands": [{"percent_of_the_conductivity": 0.2, "part_of_the_mean_Hall_coefficient_1e-10_m3_C": 0.162}, {"percent_of_the_conductivity": 47.3, "part_of_the_mean_Hall_coefficient_1e-10_m3_C": 3.31}, {"percent_of_the_conductivity": 52.0, "part_of_the_mean_Hall_coefficient_1e-10_m3_C": -5.28}, {"percent_of_the_conductivity": 0.5, "part_of_the_mean_Hall_coefficient_1e-10_m3_C": -0.242}]}, "magnetoresistance": {"about": "The rise of the resistivity in a field, in % and to no finer than 0.001, for equal paths. It depends only on the field times the path. A mean is over fields and currents along x, y and z. These values have no lab check.", "transverse_mean": {"r²SCAN": {"100 T nm": 2.3, "1000 T nm": 46.0}, "PBEsol": {"100 T nm": 2.7, "1000 T nm": 50.0}, "LAK": {"100 T nm": 2.3, "1000 T nm": 45.0}, "HSE06": {"100 T nm": 2.2, "1000 T nm": 45.0}, "r²SCAN with spin–orbit coupling": {"100 T nm": 2.6, "1000 T nm": 47.0}}, "longitudinal_mean": {"r²SCAN": {"100 T nm": 0.8, "1000 T nm": 15.0}, "PBEsol": {"100 T nm": 1.0, "1000 T nm": 17.0}, "LAK": {"100 T nm": 0.73, "1000 T nm": 14.0}, "HSE06": {"100 T nm": 0.72, "1000 T nm": 14.0}, "r²SCAN with spin–orbit coupling": {"100 T nm": 0.52, "1000 T nm": 10.0}}, "in_r²SCAN_at_100_T_nm": {"field along x": {"current along x": 1.0, "current along y": 1.6, "current along z": 4.0}, "field along y": {"current along x": 2.3, "current along y": 0.53, "current along z": 1.7}, "field along z": {"current along x": 2.6, "current along y": 1.8, "current along z": 0.85}}}, "Fermi_surface": {"r²SCAN": {"rho_lambda_1e-16_ohm_m2": {"along a": 25.4, "along b": 19.2, "along c": 17.4, "mean": 20.2}, "mean_speed_1e5_m_s": 5.82, "ballistic_conductance_1e15_S_m2": {"(001)": 0.389, "(100)": 0.311, "(010)": 0.377, "(110)": 0.36, "(101)": 0.371, "(011)": 0.396, "(111)": 0.375}}, "PBEsol": {"rho_lambda_1e-16_ohm_m2": {"along a": 22.7, "along b": 19.2, "along c": 17.0, "mean": 19.3}, "mean_speed_1e5_m_s": 5.43, "ballistic_conductance_1e15_S_m2": {"(001)": 0.403, "(100)": 0.339, "(010)": 0.384, "(110)": 0.375, "(101)": 0.393, "(011)": 0.404, "(111)": 0.388}}, "LAK": {"rho_lambda_1e-16_ohm_m2": {"along a": 26.5, "along b": 19.2, "along c": 17.4, "mean": 20.4}, "mean_speed_1e5_m_s": 5.99, "ballistic_conductance_1e15_S_m2": {"(001)": 0.388, "(100)": 0.303, "(010)": 0.375, "(110)": 0.355, "(101)": 0.365, "(011)": 0.395, "(111)": 0.372}}, "HSE06": {"rho_lambda_1e-16_ohm_m2": {"along a": 26.4, "along b": 19.6, "along c": 17.5, "mean": 20.6}, "mean_speed_1e5_m_s": 6.98, "ballistic_conductance_1e15_S_m2": {"(001)": 0.387, "(100)": 0.303, "(010)": 0.369, "(110)": 0.352, "(101)": 0.364, "(011)": 0.39, "(111)": 0.368}}, "r²SCAN with spin–orbit coupling": {"rho_lambda_1e-16_ohm_m2": {"along a": 27.2, "along b": 18.9, "along c": 21.9, "mean": 22.1}, "mean_speed_1e5_m_s": 5.0, "ballistic_conductance_1e15_S_m2": {"(001)": 0.323, "(100)": 0.283, "(010)": 0.37, "(110)": 0.352, "(101)": 0.324, "(011)": 0.369, "(111)": 0.353}}}, "at_0_K": {"Hall_coefficient_1e-10_m3_C": {"r²SCAN": {"equal_mean_free_paths": {"field along a": -0.042, "field along b": -2.67, "field along c": -4.21, "mean": -2.3}, "equal_relaxation_times": {"field along a": -0.216, "field along b": -4.32, "field along c": -4.58, "mean": -3.04}}}, "largest_change_of_a_component_with_finer_meshes_and_sheets_in_r²SCAN": {"equal_mean_free_paths": {"1e-10_m3_C": 0.007, "percent_of_the_largest_component": 0.2}, "equal_relaxation_times": {"1e-10_m3_C": 0.011, "percent_of_the_largest_component": 0.2}}}, "copper_calculated_likewise": {"Hall_coefficient_at_295_K_1e-10_m3_C": {"with_the_phonons'_scattering": {"r²SCAN": -0.399, "PBEsol": -0.389, "RPBE": -0.477}, "equal_mean_free_paths": {"r²SCAN": -0.357, "PBEsol": -0.358, "LAK": -0.35, "HSE06": -0.375}, "equal_relaxation_times": {"r²SCAN": -0.452, "PBEsol": -0.453, "LAK": -0.444, "HSE06": -0.472}}, "transverse_magnetoresistance_at_100_T_nm_percent": {"r²SCAN": 0.027, "PBEsol": 0.027, "LAK": 0.027, "HSE06": 0.028}}, "structure_in_r²SCAN": {"conventional_cell": {"lengths_A": [7.3734, 4.727, 8.1976], "angles_deg": [90.0, 90.0, 90.0]}, "primitive_vectors_A": [[7.3734, 0.0, 0.0], [0.0, 4.727, 0.0], [0.0, 0.0, 8.1976]], "fractional_sites": [["Ca", 0.0175, 0.25, 0.1951], ["Ca", 0.4825, 0.75, 0.6951], ["Ca", 0.9825, 0.75, 0.8049], ["Ca", 0.5175, 0.25, 0.3049], ["Pd", 0.286, 0.25, 0.9019], ["Pd", 0.214, 0.75, 0.4019], ["Pd", 0.714, 0.75, 0.0981], ["Pd", 0.786, 0.25, 0.5981], ["Pb", 0.1778, 0.25, 0.5778], ["Pb", 0.3222, 0.75, 0.0778], ["Pb", 0.8222, 0.75, 0.4222], ["Pb", 0.6778, 0.25, 0.9222]]}, "notes_on_the_results": {"doubts": ["In HSE06 the program warned of a possible lower state, with a gap or unpaired spins, though true metals can get that warning too. None was searched for.", "In r²SCAN its bands' parts of the mean Hall coefficient for equal paths nearly cancel, so unequal scattering could change even its sign."]}, "run_times": ["r²SCAN relaxation of the crystal, with a search for lower electronic states, in our DFT code (12 atoms): 505 s on 32 vCPUs (Intel Xeon).", "r²SCAN Fermi sheets at 295 K, with their orbits in a magnetic field, in our DFT code, in which at least one calculation stopped for want of memory: 99 s on 16 vCPUs (AMD EPYC).", "r²SCAN Fermi sheets at 295 K, with their orbits in a magnetic field, in our DFT code (12 atoms): 196 s on 16 vCPUs (Intel Xeon).", "r²SCAN Fermi sheets at 0 K, with their orbits in a magnetic field, in our DFT code, 2 runs (12 atoms): 83 to 107 s each on 16 vCPUs (AMD EPYC, Intel Xeon).", "PBEsol Fermi sheets at 295 K, with their orbits in a magnetic field, in our DFT code, in which at least one calculation stopped for want of memory: 137 s on 16 vCPUs (Intel Xeon).", "PBEsol Fermi sheets at 295 K, with their orbits in a magnetic field, in our DFT code (12 atoms): 58 s on 16 vCPUs (AMD EPYC).", "LAK Fermi sheets at 295 K, with their orbits in a magnetic field, in our DFT code, in which at least one calculation stopped for want of memory: 103 s on 16 vCPUs (AMD EPYC).", "LAK Fermi sheets at 295 K, with their orbits in a magnetic field, in our DFT code (12 atoms): 158 s on 16 vCPUs (Intel Xeon).", "HSE06 Fermi sheets at 295 K, with their orbits in a magnetic field, in our DFT code, in which at least one calculation stopped for want of memory: 360 s on 16 vCPUs (Intel Xeon).", "HSE06 Fermi sheets at 295 K, with their orbits in a magnetic field, in our DFT code (12 atoms): 161 s on 16 vCPUs (Intel Xeon).", "r²SCAN with spin–orbit coupling Fermi sheets at 295 K, with their orbits in a magnetic field, in our DFT code, in which at least one calculation stopped for want of memory: 274 s on 16 vCPUs (AMD EPYC).", "r²SCAN with spin–orbit coupling Fermi sheets at 295 K, with their orbits in a magnetic field, in our DFT code (12 atoms): 139 s on 16 vCPUs (Intel Xeon).", "r²SCAN Fermi sheets at 295 K, for the sum over their triangles, in our DFT code (12 atoms): 84 s on 16 vCPUs (Intel Xeon).", "PBEsol Fermi sheets at 295 K, for the sum over their triangles, in our DFT code (12 atoms): 46 s on 16 vCPUs (AMD EPYC).", "LAK Fermi sheets at 295 K, for the sum over their triangles, in our DFT code (12 atoms): 199 s on 16 vCPUs (Intel Xeon).", "HSE06 Fermi sheets at 295 K, for the sum over their triangles, in our DFT code (12 atoms): 254 s on 16 vCPUs (Intel Xeon).", "r²SCAN with spin–orbit coupling Fermi sheets at 295 K, for the sum over their triangles, in our DFT code (12 atoms): 210 s on 16 vCPUs (Intel Xeon)."]}